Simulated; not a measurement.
{"material": "amorphous SiO₂/largely crystalline HfO₂ with an oxide layer of 50% Lu and 50% Nb", "family": "dipole layers between amorphous silica and largely crystalline hafnia", "design": {"dopant": "Nb", "codopant": "Lu", "share": 50}, "added_cations_1e14_per_cm2": {"Lu": 3.63, "Nb": 3.63}, "method": "Learned potentials made this structure. NEP89 quenched the two films, and PET-MAD relaxed them, and then, with every mass set to 25 u, melted the middle of the stack at 5000 K, held it at 3200 K for 4.5 ps, cooled it to 1400 K in 9 ps and then to 100 K, and relaxed it. r²SCAN at 500 eV (PAW, Γ point, dipole correction) then relaxed it for up to 12 steps, towards 0.12 eV/Å. Atoms tagged 0 stayed where the potentials put them, and those tagged 2 moved as one body. The undoped stacks' and crystalline oxides' values were calculated beforehand in the DFT code, with the same PAW files. A threshold shift is the vacuum step of a blank, which is the same stack with a layer of HfO₂, less this stack's.", "check_against_measurements": "This method missed its check: for six elements, differences between mean shifts were 0.32 V off, where 0.25 was allowed and predicting no change gives 0.44. That supports a large change's direction, and not its size. The other quantities are unchecked. No measured shift was compared for Lu. No measured shift was compared for Nb.", "limits": "There is no silicon channel, gate metal or fixed charge, and the layer was put at the interface by hand. The potentials have no explicit long-range electrostatics. PET-MAD's energies favour large dipoles more than r²SCAN's do, so it probably exaggerates differences between layers. The slab's free faces can set its gap. The melt's height is fixed by an assumed volume for each oxide, which the added thickness mostly repeats.", "note": "This is one small glass. Its step scatters from glass to glass by 0.6 to 1.2 V, depending on the layer, so only the mean of many is a prediction. A state's shares are as the DFT code divides it among the atoms, and another division would give other shares.", "zero_of_the_shifts": "The blank only adds HfO₂ to HfO₂, which should shift nothing, yet its vacuum step lies 0.26 ± 0.05 V from that of the stack with no layer, for an unknown cause. So the zero of these shifts is unsure by about that much, and those from the blank were mostly more negative than the measured ones.", "threshold_shift_of_all_cells_V": {"mean": 0.104, "standard_error": 0.074, "cells": 128, "mean_from_the_stack_with_no_layer": 0.369}, "r2SCAN": {"vacuum_step_hafnia_less_silica_eV": -1.258, "slab_gap_eV": 2.949, "highest_filled_state_shares": {"O": 0.94, "Si": 0.01, "Hf": 0.01, "Lu": 0.02, "Nb": 0.02}, "lowest_empty_state_shares": {"O": 0.32, "Si": 0.0, "Hf": 0.06, "Lu": 0.0, "Nb": 0.62}, "threshold_shift_V": -0.334, "largest_force_left_eV_per_angstrom": 0.092, "dopants": {"Lu": {"effective_coordination_number": 5.01, "oxygen_bond_angstrom": 2.175, "share_of_its_oxygens_on_Si": 0.5, "share_of_its_oxygens_on_Hf": 0.44}, "Nb": {"effective_coordination_number": 4.41, "oxygen_bond_angstrom": 1.906, "share_of_its_oxygens_on_Si": 0.4, "share_of_its_oxygens_on_Hf": 0.5}}, "Si_O_Si_bridges": 38, "oxygens_on_one_Si": 20, "O_O_bonds": 0}, "structure_from_the_learned_potentials": {"cell_angstrom": [10.5, 10.5, 30.0], "elements": "O O O Si O O Si O O Si Si Si O O Si Si O Si O Si O Si Si Si O O Si O Si O O O Si Si O O Si O O Si O O Si O O O O O O O O O O Si O Si Si O O Si O O O O O O O O Si O O O O O O O Hf Hf Hf Hf Hf Hf O Hf O Hf O O O O Hf O Hf O O O Hf O O Hf O O O O O O Hf Hf O O O O Hf Hf O O O O O O O O O O Hf O O O O O Hf Hf Hf Hf O Hf O Hf O O O O O Hf O O Lu O O O Lu O O Nb O O O Nb O Nb O O O O Nb Lu Lu O", "tags": "100100001000001110111101111100100010100001000010111100110001100001110101211222212111111212221122221122111111212121212111212221212211222212121221111111111111111111111111", "positions_angstrom": [[8.268, 0.189, 16.109], [1.394, 6.51, 7.747], [8.62, 4.161, 5.49], [8.441, 2.926, 17.5], [8.257, 10.079, 9.03], [5.277, 7.773, 5.962], [3.845, 8.242, 6.53], [9.301, 0.424, 6.928], [4.362, 8.165, 10.582], [4.896, 7.31, 9.24], [1.675, 0.043, 9.116], [8.517, 4.153, 8.618], [9.757, 8.275, 7.661], [2.667, 0.768, 8.078], [9.524, 6.028, 10.749], [7.431, 0.509, 10.173], [1.852, 3.291, 10.925], [6.628, 7.547, 6.816], [4.743, 5.912, 10.089], [1.976, 1.276, 14.032], [4.13, 2.232, 10.322], [8.439, 7.69, 13.207], [4.367, 3.67, 6.533], [2.826, 9.191, 15.63], [8.679, 6.943, 11.795], [8.202, 6.695, 19.033], [1.621, 4.736, 11.678], [9.821, 3.088, 16.712], [2.022, 5.938, 6.365], [6.277, 7.185, 8.382], [8.464, 5.043, 9.97], [3.202, 4.806, 6.398], [3.911, 0.792, 7.068], [8.727, 9.536, 7.579], [6.63, 1.931, 9.749], [3.847, 7.892, 8.134], [8.378, 9.3, 16.905], [3.892, 2.138, 6.11], [4.679, 3.568, 8.122], [0.535, 7.675, 8.468], [0.061, 2.708, 6.659], [6.496, 10.021, 11.032], [7.195, 4.681, 6.16], [7.486, 8.92, 6.748], [1.434, 8.998, 8.712], [0.747, 5.16, 5.648], [9.335, 6.952, 14.364], [3.81, 9.864, 6.287], [10.373, 7.042, 9.808], [4.126, 8.248, 15.267], [6.858, 7.661, 13.573], [0.424, 1.102, 13.434], [7.202, 4.192, 7.698], [10.064, 4.243, 6.31], [2.202, 4.76, 13.144], [3.803, 6.662, 11.24], [5.148, 2.332, 9.05], [7.341, 6.294, 6.099], [0.371, 0.977, 8.914], [2.758, 1.949, 11.147], [2.177, 0.485, 10.605], [2.702, 7.331, 5.775], [9.688, 4.899, 7.761], [8.979, 2.593, 8.734], [5.714, 4.137, 5.682], [1.889, 2.328, 15.272], [4.109, 7.025, 12.763], [0.035, 5.067, 11.555], [9.943, 1.676, 7.783], [1.682, 7.947, 15.402], [5.21, 1.019, 8.064], [2.517, 10.294, 14.447], [9.953, 0.843, 24.51], [3.094, 4.491, 17.328], [8.295, 4.122, 18.704], [1.204, 3.236, 22.494], [2.956, 4.653, 22.975], [1.204, 1.99, 24.082], [8.21, 7.235, 24.085], [1.268, 8.151, 20.441], [6.456, 4.654, 22.975], [6.468, 5.606, 19.107], [7.237, 8.236, 16.669], [8.142, 8.227, 20.404], [1.015, 4.162, 18.72], [1.23, 3.669, 16.584], [6.362, 7.077, 20.571], [8.215, 8.484, 22.503], [9.96, 1.787, 20.672], [1.206, 5.764, 22.695], [9.957, 9.899, 22.988], [1.207, 8.485, 22.502], [1.194, 2.86, 20.333], [2.875, 1.808, 20.617], [9.96, 8.532, 24.464], [2.955, 8.533, 24.458], [8.205, 1.988, 24.08], [2.953, 3.286, 24.45], [4.664, 5.348, 15.216], [9.949, 5.658, 19.188], [9.954, 3.284, 24.455], [4.704, 0.515, 22.691], [1.361, 6.643, 18.806], [6.398, 5.544, 17.061], [6.55, 9.571, 20.792], [5.787, 0.181, 16.8], [4.637, 8.132, 20.429], [5.149, 3.988, 16.604], [4.707, 5.768, 22.687], [9.918, 4.359, 20.814], [6.453, 3.285, 24.446], [2.963, 4.366, 20.585], [2.953, 9.902, 22.984], [2.914, 0.152, 18.931], [2.96, 6.091, 24.503], [6.626, 4.377, 20.825], [8.207, 0.511, 22.696], [10.023, 7.119, 20.609], [4.596, 9.362, 18.925], [6.491, 1.81, 20.442], [2.955, 0.845, 24.506], [2.933, 6.984, 20.658], [1.203, 0.513, 22.697], [4.702, 3.241, 22.492], [6.455, 9.902, 22.984], [9.81, 9.642, 20.867], [6.457, 6.091, 24.502], [5.11, 4.005, 18.767], [8.211, 3.236, 22.494], [8.208, 5.764, 22.691], [8.176, 2.923, 20.46], [4.693, 2.771, 20.311], [4.704, 1.991, 24.076], [4.708, 7.237, 24.082], [9.956, 6.089, 24.508], [9.957, 4.651, 22.98], [9.774, 5.946, 17.144], [1.207, 7.236, 24.086], [1.061, 9.474, 18.982], [6.458, 8.533, 24.455], [2.908, 9.577, 20.827], [4.706, 8.49, 22.499], [6.453, 0.844, 24.504], [10.048, 0.325, 19.242], [4.522, 6.532, 18.839], [1.176, 5.386, 15.579], [5.929, 7.128, 15.58], [2.897, 1.725, 12.753], [9.873, 8.669, 16.625], [2.35, 6.041, 10.935], [6.25, 0.247, 18.877], [7.075, 2.854, 16.678], [8.004, 1.623, 13.93], [2.912, 5.532, 19.045], [5.786, 10.459, 14.001], [8.919, 9.258, 13.153], [8.385, 9.551, 18.615], [9.142, 0.641, 12.994], [1.162, 1.499, 18.71], [10.474, 7.018, 15.871], [8.474, 1.671, 18.594], [5.087, 2.443, 15.315], [8.672, 0.974, 11.212], [2.767, 9.96, 17.02], [6.389, 1.059, 15.365], [5.471, 9.033, 12.54], [2.948, 6.193, 14.458], [4.472, 1.472, 18.762]]}, "structure_after_r2SCAN": {"cell_angstrom": [10.5, 10.5, 30.0], "elements": "O O O Si O O Si O O Si Si Si O O Si Si O Si O Si O Si Si Si O O Si O Si O O O Si Si O O Si O O Si O O Si O O O O O O O O O O Si O Si Si O O Si O O O O O O O O Si O O O O O O O Hf Hf Hf Hf Hf Hf O Hf O Hf O O O O Hf O Hf O O O Hf O O Hf O O O O O O Hf Hf O O O O Hf Hf O O O O O O O O O O Hf O O O O O Hf Hf Hf Hf O Hf O Hf O O O O O Hf O O Lu O O O Lu O O Nb O O O Nb O Nb O O O O Nb Lu Lu O", "tags": "100100001000001110111101111100100010100001000010111100110001100001110101211222212111111212221122221122111111212121212111212221212211222212121221111111111111111111111111", "positions_angstrom": [[8.404, 0.057, 15.944], [1.394, 6.51, 7.747], [8.62, 4.161, 5.49], [8.498, 2.775, 17.354], [8.257, 10.079, 9.03], [5.277, 7.773, 5.962], [3.845, 8.242, 6.53], [9.301, 0.424, 6.928], [4.293, 8.118, 10.57], [4.896, 7.31, 9.24], [1.675, 0.043, 9.116], [8.517, 4.153, 8.618], [9.757, 8.275, 7.661], [2.667, 0.768, 8.078], [9.53, 6.002, 10.718], [7.399, 0.476, 10.166], [1.8, 3.205, 10.87], [6.628, 7.547, 6.816], [4.755, 5.884, 10.035], [2.013, 1.144, 13.951], [4.127, 2.231, 10.31], [8.446, 7.641, 13.149], [4.367, 3.67, 6.533], [2.876, 9.05, 15.487], [8.687, 6.939, 11.725], [8.253, 6.518, 18.901], [1.601, 4.657, 11.609], [9.88, 2.966, 16.586], [2.022, 5.938, 6.365], [6.277, 7.185, 8.382], [8.443, 5.036, 9.963], [3.202, 4.806, 6.398], [3.911, 0.792, 7.068], [8.727, 9.536, 7.579], [6.623, 1.921, 9.758], [3.847, 7.892, 8.134], [8.488, 9.16, 16.726], [3.892, 2.138, 6.11], [4.679, 3.568, 8.122], [0.535, 7.675, 8.468], [0.061, 2.708, 6.659], [6.43, 9.957, 10.949], [7.195, 4.681, 6.16], [7.486, 8.92, 6.748], [1.434, 8.998, 8.712], [0.747, 5.16, 5.648], [9.34, 6.841, 14.265], [3.81, 9.864, 6.287], [10.392, 7.015, 9.796], [4.195, 8.138, 15.126], [6.86, 7.579, 13.479], [0.465, 0.991, 13.354], [7.202, 4.192, 7.698], [10.064, 4.243, 6.31], [2.22, 4.653, 13.056], [3.777, 6.575, 11.179], [5.148, 2.332, 9.05], [7.341, 6.294, 6.099], [0.371, 0.977, 8.914], [2.762, 1.909, 11.122], [2.2, 0.439, 10.599], [2.702, 7.331, 5.775], [9.688, 4.899, 7.761], [8.979, 2.593, 8.734], [5.714, 4.137, 5.682], [1.948, 2.156, 15.217], [4.122, 6.884, 12.696], [0.022, 5.018, 11.521], [9.943, 1.676, 7.783], [1.749, 7.799, 15.299], [5.21, 1.019, 8.064], [2.571, 10.145, 14.293], [10.011, 0.621, 24.351], [3.159, 4.331, 17.208], [8.342, 3.955, 18.562], [1.261, 3.014, 22.335], [3.014, 4.431, 22.816], [1.261, 1.768, 23.923], [8.267, 7.013, 23.926], [1.313, 7.969, 20.28], [6.513, 4.432, 22.816], [6.525, 5.415, 18.964], [7.4, 8.06, 16.44], [8.202, 8.034, 20.251], [1.079, 4.003, 18.594], [1.288, 3.526, 16.477], [6.409, 6.879, 20.423], [8.273, 8.262, 22.344], [10.024, 1.578, 20.512], [1.263, 5.542, 22.536], [10.014, 9.677, 22.829], [1.265, 8.263, 22.343], [1.255, 2.657, 20.181], [2.937, 1.613, 20.47], [10.017, 8.309, 24.306], [3.013, 8.311, 24.299], [8.262, 1.766, 23.921], [3.011, 3.064, 24.291], [4.714, 5.196, 15.089], [9.996, 5.478, 19.05], [10.012, 3.062, 24.296], [4.762, 0.293, 22.532], [1.407, 6.483, 18.645], [6.457, 5.391, 16.932], [6.609, 9.363, 20.641], [5.938, -0.004, 16.671], [4.687, 7.927, 20.268], [5.187, 3.84, 16.471], [4.764, 5.546, 22.528], [9.966, 4.153, 20.66], [6.51, 3.062, 24.287], [3.025, 4.167, 20.439], [3.011, 9.679, 22.825], [2.99, -0.03, 18.782], [3.018, 5.868, 24.344], [6.681, 4.172, 20.678], [8.265, 0.289, 22.537], [10.084, 6.917, 20.472], [4.661, 9.169, 18.769], [6.558, 1.614, 20.309], [3.012, 0.623, 24.347], [2.974, 6.782, 20.518], [1.26, 0.291, 22.538], [4.76, 3.019, 22.333], [6.512, 9.68, 22.824], [9.877, 9.438, 20.695], [6.514, 5.869, 24.344], [5.192, 3.807, 18.619], [8.268, 3.014, 22.335], [8.265, 5.542, 22.532], [8.239, 2.726, 20.304], [4.766, 2.579, 20.159], [4.761, 1.769, 23.917], [4.766, 7.015, 23.922], [10.013, 5.867, 24.348], [10.014, 4.429, 22.821], [9.794, 5.81, 17.015], [1.264, 7.014, 23.927], [1.134, 9.305, 18.835], [6.515, 8.311, 24.296], [2.974, 9.37, 20.672], [4.764, 8.268, 22.34], [6.51, 0.622, 24.345], [10.115, 0.142, 19.07], [4.564, 6.346, 18.689], [1.221, 5.246, 15.483], [5.985, 6.974, 15.462], [2.939, 1.681, 12.717], [10.006, 8.55, 16.504], [2.337, 5.946, 10.849], [6.33, 0.056, 18.751], [7.139, 2.721, 16.521], [8.052, 1.628, 13.912], [2.946, 5.367, 18.926], [5.893, 10.39, 13.87], [8.921, 9.203, 13.134], [8.444, 9.381, 18.442], [9.15, 0.587, 12.99], [1.229, 1.335, 18.545], [10.509, 6.87, 15.75], [8.531, 1.511, 18.435], [5.089, 2.27, 15.239], [8.625, 0.907, 11.228], [2.838, 9.826, 16.87], [6.466, 0.963, 15.26], [5.432, 8.944, 12.491], [2.987, 6.06, 14.381], [4.545, 1.283, 18.619]]}, "run_times": ["melt and quench of 2 cells with the learned potential PET-MAD, 64 runs (168 atoms): 2,389 to 7,216 s each on 4 vCPUs (AMD EPYC, Intel Xeon).", "r²SCAN relaxation, 128 runs (168 atoms): 129 to 948 s each on 16 vCPUs (AMD EPYC, Intel Xeon).", "HSE06 single point, 4 runs (168 atoms): 418 to 875 s each on 16 vCPUs (AMD EPYC, Intel Xeon)."]}